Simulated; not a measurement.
{"formula": "CuHgZnF6", "space_group": "C2/c", "property": "orbital make-up of the electronic states", "method": {"name": "r²SCAN+U (U = 3 eV on Cu), with Löwdin's projections of the states", "program": "our DFT code", "known_error": "In our tests on eleven compounds of Cr to Ni, VASP's U, which acts on other orbitals than our DFT code's, gave the d states 1 to 9 points more of the valence edge, in one made the lowest empty state another band's, and moved the d states' centre up by up to 0.4 eV and the anion's p down by up to 0.6 in the five where those were compared, while another choice of orbitals often changes a share by 10 to 60% of itself."}, "notes": ["Our DFT code projects the states on free atoms' orbitals, made orthogonal by Löwdin's method, and our own script averages over energy, so counts and shares are approximate.", "A shell's centre is the mean energy of the middle 80% of its filled states, over all its element's atoms, and its marks are the means around their 10% and 90% points. Its count includes its share of the bonds, so a formally empty shell has one too.", "What a shell has below the lowest energy that is counted, as in the 2s bands of N, O and F, is left out, so its count can be short.", "In our tests against measurement (in arXiv:1505.05245 and arXiv:2007.11150), r²SCAN put the d states of Zn and Cd 1.6 to 3.2 eV too high.", "Energies are from the valence-band top, and states are counted down to −12 eV, or −17 for Hg 5d and Zn 3d. A shell may have gaps between its marks, so its centre is a mean and needn't be a level. Weight in a distant band can pull a mark far out, and the centre too.", "The U lowers the filled states of the shell that it acts on and raises the empty ones, so these figures depend on its size.", "The shares of the highest filled and the lowest empty state are means over any states that are degenerate with them. Those within 0.3 eV can differ, since a flatter band nearby can outweigh that state.", "These states are calculated without spin–orbit coupling, which would split Hg 5d.", "The remaining notes are on the crystal's structure and ground state.", "In our tests on five chlorides and bromides, the gap in r²SCAN with a U was up to 1.5 eV too narrow. We have tested no fluoride, whose gap may be several eV too narrow.", "r²SCAN+U can choose the wrong magnetic order, or give one to a crystal that really has none.", "With a U, an order of the d orbitals can distort a crystal far more than it really does."], "caution": "Some of these results are doubtful; see the notes after them.", "structure": {"cell": {"a": 5.49, "b": 8.939, "c": 9.772, "beta": 90.89}, "sites": [["Cu", "4e", 0, 0.3387, 0.25], ["Hg", "4a", 0, 0, 0], ["Zn", "4e", 0, 0.6748, 0.25], ["F", "8f", 0.1343, 0.4992, 0.3591], ["F", "8f", 0.156, 0.1717, 0.8729], ["F", "8f", 0.1782, 0.189, 0.3513]], "relaxed_in": "r²SCAN+U (U = 3 eV on Cu)", "starting_structure": "a calculated one from the Alexandria database"}, "values": {"filled_shells": {"Cu 3d": {"electrons_per_atom": 9.1, "centre_eV": -2.85, "lower_mark_eV": -5.4, "upper_mark_eV": -0.8}, "Hg 5d": {"electrons_per_atom": 9.9, "centre_eV": -4.07, "lower_mark_eV": -5.7, "upper_mark_eV": -1.6}, "Zn 3d": {"electrons_per_atom": 10.0, "centre_eV": -3.35, "lower_mark_eV": -5.0, "upper_mark_eV": -1.2}, "F 2p": {"electrons_per_atom": 5.7, "centre_eV": -3.14, "lower_mark_eV": -5.4, "upper_mark_eV": -1.1}}, "shares_within_0.3_eV_of_the_valence_band_top_percent": {"F 2p": 44, "Cu 3d": 41, "Hg 5d": 8, "Zn 3d": 3, "the rest": 3}, "shares_within_0.3_eV_of_the_conduction_band_bottom_percent": {"F 2p": 10, "Cu 3d": 2, "Hg 5d": 2, "the rest": 87}, "shares_of_the_highest_filled_state_percent": {"F 2p": 44, "Cu 3d": 40, "Hg 5d": 10, "the rest": 6}, "shares_of_the_lowest_empty_state_percent": {"F 2p": 7, "Hg 5d": 2, "Cu 3d": 1, "the rest": 90}, "other_spins_edge_below_the_valence_band_top_eV": 0.24, "other_spins_edge_above_the_conduction_band_bottom_eV": 0.03, "top_and_bottom_have_opposite_spins": true}, "ground_state": {"method": "r²SCAN+U", "program": "our DFT code", "energy_above_hull_meV_per_atom": 26, "magnetic_order": "ferromagnetic", "kind_of_order_is_decided_in_this_method": false}, "notes_on_the_results": {"notes": ["The rest of the states lies in shells that aren't named, such as most elements' outer s, or in no orbital, as between the atoms. At the conduction-band bottom it is so large that the named shells are a poor description. Most metals' empty p shells aren't projected on, so their neighbours' counts and shares take in part of that weight.", "The remaining notes are on the crystal's structure and ground state.", "The crystal's relaxation began in space group P-31c with 18 atoms in the primitive cell, and didn't keep that symmetry.", "The magnetic order is undecided, since the lowest states are too close to rank with confidence.", "The gap depends on the order: in r²SCAN+U and on the same k-points, another state, with opposed spins and no net moment, has a gap that is 0.11 eV wider.", "The electrons with a U may settle in several states, and this is the lowest that a search found in this cell."]}, "run_times": {"this_property": ["Our DFT code, r²SCAN+U single point with density of states (18 atoms, 108 k-points, 864-point k-mesh for the density of states, spin-polarised): 94 s on 16 vCPUs (Intel Xeon)."]}}